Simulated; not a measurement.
{"formula": "Na3NiIn2O6", "space_group": "C2/m", "property": "relaxed structure and formation energy", "method": {"name": "r²SCAN+U (U = 2.4 eV on Ni)", "program": "dft", "known_error": "On oxides and halides with a U in our tests, it missed measured formation enthalpies by 0.03 eV per atom and volumes by 1% on average. Its competing phases and elements may have used any of our builds. Put on one zero, their energies agreed within 0.13 meV per atom in nine of ten, but about one magnetic run in fifty ended in another state."}, "notes": ["A learned potential took the relaxation's first steps, and DFT finished it. No distortion of lower symmetry was looked for, except any that an order of spins or orbitals brings, so the crystal may be unstable against one.", "The hull is built from a list of measured and predicted phases of these elements, in the same method. Most of those were relaxed by a learned potential and then loosely by DFT, which in a few left the potential's cell as it was.", "The energies of the metals with a U, and of O₂, F₂ and Cl₂, each have a shift that is fitted to measured formation enthalpies.", "A label such as Na1 counts that element's sites, in the structure's order.", "The formation energy is relative to bcc Na, Ni's fitted energy, tetragonal In and O₂'s fitted energy.", "Our list of phases has no other structure of this formula, so none was compared.", "Its gap is called direct or indirect in the zone of the magnetic cell, which is twice as large as the crystal's primitive cell and folds its bands.", "In our tests on oxides, the gap in r²SCAN with a U missed measured ones by 0.5 eV on average, and was about as often too wide as too narrow.", "r²SCAN+U can choose the wrong magnetic order, or give one to a crystal that really has none."], "caution": "Some of these results are doubtful; see the notes after them.", "structure": {"cell": {"a": 5.406, "b": 9.53, "c": 5.658, "beta": 108.07}, "sites": [["Na", "2a", 0, 0, 0], ["Na", "4g", 0, 0.337, 0], ["Ni", "2d", 0, 0.5, 0.5], ["In", "4h", 0, 0.1694, 0.5], ["O", "4i", 0.2663, 0, 0.6954], ["O", "8j", 0.2322, 0.341, 0.7146]], "relaxed_in": "r²SCAN+U (U = 2.4 eV on Ni)", "before_relaxation": {"source": "a calculated one from the Alexandria database", "space_group": "C2/m", "cell": {"a": 5.533, "b": 9.605, "c": 5.777, "beta": 108.58}, "sites": [["Na", "2a", 0, 0, 0], ["Na", "4g", 0, 0.3371, 0], ["Ni", "2d", 0, 0.5, 0.5], ["In", "4h", 0, 0.1672, 0.5], ["O", "4i", 0.2557, 0, 0.705], ["O", "8j", 0.2272, 0.3425, 0.7099]]}}, "values": {"formation_energy_eV_per_atom": -1.715, "energy_above_hull_meV_per_atom": 41, "band_gap_eV": 0.73, "gap_is_direct": false, "least_direct_gap_eV": 0.81, "density_g_per_cm3": 5.43, "volume_Å3_per_atom": 11.55, "magnetic_order": "antiferromagnetic", "kind_of_order_is_decided_in_this_method": false, "net_moment_μB_per_formula_unit": 0.0, "dimensions_of_bonding": 3, "is_polar": false, "nearest_neighbours_Å": {"Ni–O": 1.92, "In–O": 2.16, "Na–O": 2.33}, "neighbours": {"Na1": "6 O (4 at 2.36 and 2 at 2.57 Å) [NaO₆ octahedron, angles 80 to 100°]", "Na2": "6 O (2 at 2.33, 2 at 2.37 and 2 at 2.48 Å) [NaO₆ octahedron, angles 76 to 102°]", "Ni": "6 O (2 at 1.92 and 4 at 2.10 Å) [NiO₆ octahedron]", "In": "6 O (2 at 2.16, 2 at 2.19 and 2 at 2.22 Å) [InO₆ octahedron, angles 79 to 98°]", "O1": "1 Ni at 1.92 Å, 2 In at 2.22 Å and 3 Na (2 at 2.37 and 1 at 2.57 Å)", "O2": "1 Ni at 2.10 Å, 2 In at 2.16 and 2.19 Å and 3 Na (1 at 2.33, 1 at 2.36 and 1 at 2.48 Å)"}, "shortest_distances_of_other_pairs_Å": {"Na–Na": 3.11, "In–In": 3.11, "Ni–In": 3.15, "Na–Ni": 3.23, "Na–In": 3.25}, "lowest_mixture_of_other_formulas": [{"formula": "NaInO2", "space_group": "R-3m", "share_of_atoms": 0.667, "formation_energy_eV_per_atom": -1.954, "structure_is_from": "the Materials Project"}, {"formula": "NaNiO2", "space_group": "C2/m", "share_of_atoms": 0.333, "formation_energy_eV_per_atom": -1.359, "structure_is_from": "the Materials Project"}], "energy_above_that_mixture_meV_per_atom": 41}, "notes_on_the_results": {"notes": ["Through its 6 O, each Na shares edges with 6 Na, 2 Ni and 4 In, and corners with 2 Ni and 4 In. Through its 6 O, Ni shares edges with 6 Na and 6 In, and corners with 6 Na. Through its 6 O, In shares edges with 6 Na, 3 Ni and 3 In, and corners with 6 Na.", "The magnetic order is undecided, since the lowest states are too close to rank with confidence.", "The gap depends on the order: in r²SCAN+U and on the same k-points, another state, with a net moment of 1.0 μB per formula unit, has a gap that is 0.16 eV narrower.", "Occupations of the d shells' natural orbitals, out of 1 for each spin, with U = 2.4 eV on Ni: Ni, majority 1.00 × 4, 0.64 and minority 1.00 × 3, 0.32, 0.22.", "The electrons with a U may settle in several states, and this is the lowest that a search found in this cell."]}, "run_times": {"relaxation_and_ground_state": ["The learned potential PET-OMat, first guess at the structure, which DFT may not use (12 atoms): 12 s on 4 vCPUs (AMD EPYC).", "r²SCAN+U single point, 10 runs (12 atoms): from 10 s (100 k-points, light settings) to 29 s (80 k-points, spin-polarised) on 4 vCPUs (Intel Xeon), summing to 3.4 min.", "r²SCAN+U single point, 9 runs (spin-polarised): from 6 s (24 atoms, 24 k-points, light settings) to 37 s (24 atoms, 144 k-points) on 16 vCPUs, summing to 2.1 min.", "r²SCAN+U search for the lowest filling of the orbitals, 3 runs (spin-polarised, light settings): from 42 s (24 atoms, 12 k-points) to 49 s (12 atoms, 3×3×3 k-mesh) on 4 vCPUs (Intel Xeon), summing to 2.3 min.", "r²SCAN+U relaxation (12 atoms, 135 k-points, spin-polarised, 9 steps): 29 s on 16 vCPUs (Intel Xeon).", "r²SCAN+U single point with band energies, 2 runs (24 atoms, 144 k-points, spin-polarised): 36 s (bands at 60 k-points) and 2.0 min (bands at 275 k-points) on 16 vCPUs (Intel Xeon).", "Together these used 1.8 vCPU-hours."]}}